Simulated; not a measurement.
{"material": "amorphous SiO₂/largely crystalline HfO₂ with an oxide layer of 75% Zr and 25% Y", "family": "dipole layers between amorphous silica and largely crystalline hafnia", "design": {"dopant": "Y", "codopant": "Zr", "share": 75}, "added_cations_1e14_per_cm2": {"Y": 1.81, "Zr": 5.44}, "method": "Learned potentials made this structure. NEP89 quenched the two films, and PET-MAD relaxed them, and then, with every mass set to 25 u, melted the middle of the stack at 5000 K, held it at 3200 K for 4.5 ps, cooled it to 1400 K in 9 ps and then to 100 K, and relaxed it. r²SCAN at 500 eV (PAW, Γ point, dipole correction) then relaxed it for up to 12 steps, towards 0.12 eV/Å. Atoms tagged 0 stayed where the potentials put them, and those tagged 2 moved as one body. The undoped stacks' and crystalline oxides' values were calculated beforehand in the DFT code, with the same PAW files. A threshold shift is the vacuum step of a blank, which is the same stack with a layer of HfO₂, less this stack's.", "check_against_measurements": "This method missed its check: for six elements, differences between mean shifts were 0.32 V off, where 0.25 was allowed and predicting no change gives 0.44. That supports a large change's direction, and not its size. The other quantities are unchecked. Measured with Y alone, in other stacks: −0.14 V for 0.1 nm of its oxide, and −0.22 V for 0.7 nm (Zheng et al., IEEE Transactions on Electron Devices, 2022). No measured shift was compared for Zr.", "limits": "There is no silicon channel, gate metal or fixed charge, and the layer was put at the interface by hand. The potentials have no explicit long-range electrostatics. PET-MAD's energies favour large dipoles more than r²SCAN's do, so it probably exaggerates differences between layers. The slab's free faces can set its gap. The melt's height is fixed by an assumed volume for each oxide, which the added thickness mostly repeats.", "note": "This is one small glass. Its step scatters from glass to glass by 0.6 to 1.2 V, depending on the layer, so only the mean of many is a prediction. A state's shares are as the DFT code divides it among the atoms, and another division would give other shares.", "zero_of_the_shifts": "The blank only adds HfO₂ to HfO₂, which should shift nothing, yet its vacuum step lies 0.26 ± 0.05 V from that of the stack with no layer, for an unknown cause. So the zero of these shifts is unsure by about that much, and those from the blank were mostly more negative than the measured ones. This layer's mean shift is negative from the blank and positive from the stack with no layer, so the calculation doesn't show which way it moves a threshold.", "threshold_shift_of_all_cells_V": {"mean": -0.12, "standard_error": 0.061, "cells": 127, "mean_from_the_stack_with_no_layer": 0.141}, "r2SCAN": {"vacuum_step_hafnia_less_silica_eV": -1.227, "slab_gap_eV": 4.19, "highest_filled_state_shares": {"O": 0.95, "Si": 0.0, "Hf": 0.04, "Zr": 0.0, "Y": 0.0}, "lowest_empty_state_shares": {"O": 0.35, "Si": 0.01, "Hf": 0.09, "Zr": 0.52, "Y": 0.03}, "threshold_shift_V": -0.201, "largest_force_left_eV_per_angstrom": 0.083, "dopants": {"Y": {"effective_coordination_number": 5.11, "oxygen_bond_angstrom": 2.266, "share_of_its_oxygens_on_Si": 0.75, "share_of_its_oxygens_on_Hf": 0.25}, "Zr": {"effective_coordination_number": 5.58, "oxygen_bond_angstrom": 2.101, "share_of_its_oxygens_on_Si": 0.42, "share_of_its_oxygens_on_Hf": 0.5}}, "Si_O_Si_bridges": 41, "oxygens_on_one_Si": 14, "O_O_bonds": 0}, "structure_from_the_learned_potentials": {"cell_angstrom": [10.5, 10.5, 29.0], "elements": "O Si Si Si O O O Si O O O Si Si O Si O Si Si Si O Si O O Si O O O Si Si O O O O O Si O O Si O O Si O O O O Si O O Si O O O O Si O Si O O O Si Si O O Si O O O O O O O O O O O O O O O Hf O O O Hf O O O Hf O O Hf O Hf O O O O Hf O O O Hf O O Hf O O Hf Hf Hf O O O Hf O Hf O O O O O Hf Hf Hf Hf O O O Hf Hf O O Hf O O O Hf Hf Hf O Hf O O O Zr O O O O O Y Zr O O O O O Zr Y O Zr Zr O O O Zr O", "tags": "00111100000110111001000110100110001110100111110011010100111110001101111012212111111212121221211121122221122121122121221212122111122212221121222111111111111111111111111", "positions_angstrom": [[3.377, 3.662, 5.846], [4.443, 4.417, 6.83], [7.109, 6.448, 9.016], [0.778, 1.752, 13.313], [6.166, 4.842, 12.848], [9.988, 6.818, 11.87], [4.053, 10.207, 8.294], [3.452, 9.07, 7.292], [10.32, 10.194, 5.659], [0.429, 7.787, 6.943], [9.6, 4.135, 7.157], [3.256, 0.08, 12.691], [4.744, 0.218, 9.763], [0.727, 4.237, 5.202], [2.229, 6.441, 15.016], [4.691, 1.851, 9.673], [9.59, 7.685, 10.564], [1.226, 7.245, 8.291], [0.24, 4.218, 8.276], [1.02, 5.969, 13.947], [5.361, 7.169, 6.774], [0.87, 9.965, 8.114], [9.397, 2.346, 5.169], [8.907, 0.929, 15.04], [0.788, 1.222, 9.949], [4.699, 8.564, 6.388], [7.852, 0.676, 11.799], [9.644, 3.925, 5.57], [10.428, 0.563, 8.789], [3.288, 9.175, 13.534], [8.92, 0.206, 9.316], [4.219, 6.012, 6.707], [7.773, 5.666, 7.802], [6.551, 6.678, 5.782], [0.872, 2.706, 10.562], [4.51, 4.184, 11.08], [10.369, 3.687, 9.736], [0.819, 9.331, 6.614], [5.289, 4.075, 19.999], [2.749, 7.837, 8.129], [1.814, 3.294, 6.049], [8.429, 7.065, 9.647], [0.343, 2.734, 12.072], [5.003, 6.884, 11.767], [3.655, 6.383, 14.279], [10.068, 6.616, 13.475], [6.019, 4.172, 6.437], [0.948, 5.666, 8.387], [7.908, 10.237, 10.492], [6.319, 10.184, 9.915], [9.992, 1.498, 7.536], [9.915, 7.989, 14.309], [1.41, 1.772, 5.638], [3.939, 3.277, 9.799], [2.364, 9.515, 6.163], [7.235, 5.285, 6.292], [1.74, 0.663, 12.564], [2.42, 3.149, 10.367], [0.445, 7.826, 9.65], [6.68, 0.585, 12.927], [5.581, 5.427, 11.446], [4.112, 3.984, 8.354], [5.928, 7.349, 8.302], [10.37, 1.303, 5.955], [6.492, 5.454, 10.122], [5.782, 1.864, 12.597], [1.483, 3.366, 7.647], [8.762, 8.977, 11.092], [3.872, 10.414, 11.159], [7.38, 0.785, 14.438], [1.86, 7.891, 15.673], [8.346, 4.826, 5.176], [1.688, 1.56, 20.156], [3.5, 5.4, 22.014], [10.499, 0.148, 22.011], [8.763, 1.564, 20.128], [6.998, 7.927, 21.824], [5.146, 0.827, 16.429], [8.43, 4.935, 16.359], [3.536, 8.117, 19.674], [3.593, 9.501, 17.965], [1.702, 4.069, 19.861], [5.828, 5.931, 16.365], [10.5, 3.926, 23.4], [0.11, 4.311, 17.885], [8.748, 2.632, 23.771], [3.456, 1.475, 18.337], [1.749, 1.262, 22.293], [1.827, 9.303, 19.874], [5.248, 7.884, 23.779], [3.5, 3.924, 23.396], [7.112, 1.295, 18.2], [5.251, 1.261, 22.294], [5.886, 3.539, 15.031], [1.753, 6.764, 20.123], [6.33, 3.631, 17.788], [3.498, 2.673, 21.81], [8.882, 0.231, 18.454], [1.875, 5.331, 16.186], [1.753, 5.072, 23.83], [3.499, 0.146, 22.008], [8.749, 6.518, 22.311], [1.748, 2.632, 23.764], [6.817, 7.217, 14.391], [1.878, 5.468, 18.335], [8.75, 10.328, 23.827], [10.5, 5.402, 22.018], [6.978, 8.106, 19.753], [10.498, 9.181, 23.406], [1.786, 0.26, 18.421], [6.75, 9.258, 17.964], [5.249, 2.63, 23.766], [10.492, 2.677, 21.812], [8.959, 5.736, 18.122], [5.25, 5.071, 23.829], [0.073, 8.109, 19.736], [10.49, 7.928, 21.825], [8.746, 7.885, 23.786], [3.778, 1.038, 13.956], [6.998, 2.675, 21.811], [8.72, 7.6, 16.736], [8.749, 1.265, 22.296], [6.958, 2.884, 19.666], [5.251, 6.513, 22.307], [7.001, 3.924, 23.399], [8.702, 9.315, 19.853], [5.239, 9.285, 19.984], [8.891, 6.793, 20.079], [5.185, 0.214, 18.504], [3.499, 9.18, 23.403], [7.001, 5.4, 22.016], [1.75, 10.327, 23.824], [10.464, 2.956, 19.627], [5.248, 10.327, 23.825], [1.746, 7.885, 23.778], [8.751, 5.073, 23.831], [5.188, 5.399, 18.376], [3.473, 2.929, 19.719], [6.999, 9.179, 23.405], [8.617, 4.089, 19.452], [1.749, 6.514, 22.308], [7.0, 0.147, 22.011], [3.497, 7.925, 21.822], [5.233, 6.758, 20.148], [10.461, 8.559, 16.177], [10.011, 0.9, 13.889], [1.297, 2.739, 14.462], [8.722, 2.362, 15.801], [0.034, 9.448, 18.145], [0.244, 6.888, 18.031], [10.493, 4.154, 15.535], [5.004, 7.901, 13.532], [3.569, 6.741, 18.191], [9.075, 5.389, 13.936], [3.521, 4.221, 18.123], [6.996, 6.607, 18.364], [5.947, 9.647, 12.966], [6.603, 2.26, 16.335], [4.518, 3.222, 13.393], [0.004, 1.492, 18.225], [3.551, 10.093, 15.613], [6.67, 7.775, 16.459], [4.985, 8.652, 15.588], [1.723, 10.45, 16.34], [5.293, 1.515, 20.121], [7.11, 5.252, 14.752], [9.114, 10.309, 16.2]]}, "structure_after_r2SCAN": {"cell_angstrom": [10.5, 10.5, 29.0], "elements": "O Si Si Si O O O Si O O O Si Si O Si O Si Si Si O Si O O Si O O O Si Si O O O O O Si O O Si O O Si O O O O Si O O Si O O O O Si O Si O O O Si Si O O Si O O O O O O O O O O O O O O O Hf O O O Hf O O O Hf O O Hf O Hf O O O O Hf O O O Hf O O Hf O O Hf Hf Hf O O O Hf O Hf O O O O O Hf Hf Hf Hf O O O Hf Hf O O Hf O O O Hf Hf Hf O Hf O O O Zr O O O O O Y Zr O O O O O Zr Y O Zr Zr O O O Zr O", "tags": "00111100000110111001000110100110001110100111110011010100111110001101111012212111111212121221211121122221122121122121221212122111122212221121222111111111111111111111111", "positions_angstrom": [[3.377, 3.662, 5.846], [4.443, 4.417, 6.83], [7.12, 6.465, 8.997], [0.908, 1.677, 13.235], [6.238, 4.846, 12.754], [10.011, 6.744, 11.751], [4.053, 10.207, 8.294], [3.452, 9.07, 7.292], [10.32, 10.194, 5.659], [0.429, 7.787, 6.943], [9.6, 4.135, 7.157], [3.373, 0.048, 12.604], [4.809, 0.211, 9.708], [0.727, 4.237, 5.202], [2.379, 6.385, 14.822], [4.749, 1.844, 9.64], [9.598, 7.7, 10.524], [1.226, 7.245, 8.291], [0.24, 4.218, 8.276], [1.188, 5.912, 13.735], [5.361, 7.169, 6.774], [0.87, 9.965, 8.114], [9.397, 2.346, 5.169], [9.058, 0.868, 14.876], [0.744, 1.218, 9.973], [4.699, 8.564, 6.388], [7.943, 0.738, 11.672], [9.644, 3.925, 5.57], [10.428, 0.563, 8.789], [3.438, 9.148, 13.447], [8.937, 0.106, 9.235], [4.219, 6.012, 6.707], [7.773, 5.666, 7.802], [6.551, 6.678, 5.782], [0.901, 2.706, 10.552], [4.542, 4.174, 11.04], [10.392, 3.689, 9.742], [0.819, 9.331, 6.614], [5.505, 4.076, 19.806], [2.749, 7.837, 8.129], [1.814, 3.294, 6.049], [8.412, 7.166, 9.584], [0.44, 2.741, 12.08], [5.073, 6.886, 11.618], [3.815, 6.352, 14.108], [10.204, 6.536, 13.338], [6.019, 4.172, 6.437], [0.948, 5.666, 8.387], [7.946, 10.207, 10.438], [6.37, 10.163, 9.851], [9.992, 1.498, 7.536], [10.074, 7.904, 14.176], [1.41, 1.772, 5.638], [3.97, 3.25, 9.777], [2.364, 9.515, 6.163], [7.235, 5.285, 6.292], [1.867, 0.627, 12.447], [2.457, 3.094, 10.341], [0.454, 7.849, 9.627], [6.782, 0.598, 12.804], [5.63, 5.408, 11.365], [4.112, 3.984, 8.354], [5.928, 7.349, 8.302], [10.37, 1.303, 5.955], [6.576, 5.402, 10.072], [5.872, 1.868, 12.496], [1.483, 3.366, 7.647], [8.798, 8.98, 11.12], [3.965, 10.369, 11.087], [7.521, 0.76, 14.299], [2.012, 7.822, 15.496], [8.346, 4.826, 5.176], [1.903, 1.558, 19.941], [3.73, 5.4, 21.795], [10.729, 0.149, 21.792], [8.993, 1.559, 19.918], [7.229, 7.927, 21.605], [5.359, 0.804, 16.246], [8.589, 4.882, 16.213], [3.753, 8.105, 19.46], [3.812, 9.486, 17.762], [1.925, 4.06, 19.644], [6.014, 5.913, 16.169], [10.73, 3.926, 23.181], [0.303, 4.304, 17.706], [8.978, 2.632, 23.552], [3.675, 1.454, 18.137], [1.979, 1.262, 22.075], [2.048, 9.294, 19.669], [5.479, 7.884, 23.561], [3.73, 3.924, 23.178], [7.328, 1.277, 18.01], [5.481, 1.261, 22.075], [6.058, 3.5, 14.886], [1.974, 6.754, 19.902], [6.521, 3.603, 17.603], [3.728, 2.673, 21.592], [9.099, 0.222, 18.266], [2.053, 5.264, 15.982], [1.983, 5.072, 23.612], [3.729, 0.146, 21.789], [8.98, 6.518, 22.092], [1.979, 2.632, 23.546], [7.007, 7.186, 14.208], [2.094, 5.451, 18.119], [8.98, 10.328, 23.609], [10.73, 5.402, 21.8], [7.193, 8.097, 19.542], [10.729, 9.181, 23.188], [1.992, 0.254, 18.23], [6.958, 9.239, 17.767], [5.48, 2.631, 23.547], [10.722, 2.677, 21.594], [9.163, 5.726, 17.932], [5.48, 5.071, 23.611], [0.295, 8.095, 19.522], [10.721, 7.928, 21.606], [8.977, 7.885, 23.567], [3.899, 1.02, 13.844], [7.228, 2.675, 21.592], [8.922, 7.566, 16.578], [8.979, 1.265, 22.078], [7.174, 2.882, 19.464], [5.482, 6.513, 22.089], [7.231, 3.924, 23.18], [8.913, 9.304, 19.655], [5.454, 9.281, 19.795], [9.112, 6.787, 19.861], [5.409, 0.197, 18.32], [3.73, 9.18, 23.184], [7.232, 5.4, 21.797], [1.981, 10.327, 23.606], [10.682, 2.95, 19.416], [5.478, 10.327, 23.607], [1.977, 7.885, 23.559], [8.981, 5.073, 23.613], [5.395, 5.382, 18.176], [3.695, 2.921, 19.504], [7.23, 9.179, 23.187], [8.824, 4.083, 19.263], [1.98, 6.514, 22.089], [7.23, 0.147, 21.792], [3.727, 7.925, 21.604], [5.448, 6.756, 19.931], [10.656, 8.518, 16.014], [10.149, 0.768, 13.724], [1.436, 2.604, 14.423], [8.927, 2.322, 15.6], [0.246, 9.445, 17.963], [0.465, 6.884, 17.809], [10.64, 4.079, 15.387], [5.167, 7.882, 13.39], [3.78, 6.727, 17.976], [9.244, 5.293, 13.806], [3.738, 4.203, 17.907], [7.196, 6.586, 18.164], [6.081, 9.646, 12.822], [6.814, 2.228, 16.162], [4.608, 3.202, 13.336], [0.222, 1.49, 18.009], [3.761, 10.068, 15.492], [6.88, 7.758, 16.267], [5.188, 8.61, 15.427], [1.92, 10.411, 16.162], [5.515, 1.513, 19.911], [7.269, 5.214, 14.595], [9.266, 10.267, 16.046]]}, "run_times": ["melt and quench of 2 cells with the learned potential PET-MAD, 64 runs (167 atoms): 2,131 to 6,857 s each on 4 vCPUs (AMD EPYC, Intel Xeon).", "r²SCAN relaxation, 127 runs (167 atoms): 118 to 1,053 s each on 16 vCPUs (AMD EPYC, Intel Xeon).", "HSE06 single point, 4 runs (167 atoms): 379 to 1,100 s each on 16 vCPUs (AMD EPYC)."]}